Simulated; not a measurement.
{"formula": "B4C", "space_group": "R-3m", "property": "band gap", "method": {"name": "HSE06, without phonons or spin–orbit coupling, but for the values that name the coupling", "program": "dft", "known_error": "In our tests on 150 semiconductors to which it gave 1 to 4 eV, HSE06 missed the measured gap by 0.3 eV on average, and was up to about 1 eV too narrow in ionic ones."}, "notes": ["HSE06's band edges were sought on its k-mesh, at points where the ground state's bands lie at or near their edges, and where its own levels pointed to a narrower gap. So a place that symmetry doesn't fix is usually taken from those bands, and is only rough.", "Coordinates of k are in the reciprocal axes of the conventional cell.", "The remaining notes are on the crystal's structure and ground state.", "A real form can lie above another if it is made at high pressure or temperature. DFT can also misrank two forms, as r²SCAN puts rutile above anatase, and hcp Co above bcc."], "values": {"band_gap_eV": 2.53, "gap_type": "indirect, but nearly direct", "valence_top_at": "near k = (0.33, 0, 0.29)", "conduction_bottom_at": "near k = (0.54, 0, 0.17)", "least_direct_gap_eV": 2.55, "least_direct_gap_at": "zone-boundary point k = (0.5, 0, 0.5)", "band_gap_with_spin_orbit_eV": 2.53}, "measured": ["Measured: band gap 2.0 eV (icosahedral).", "Measured: band gap 2.1 eV (rhombohedral, 298 K, listed as direct).", "Measured: band gap 2.09 eV (boron carbide, exact stoichiometry not stated; later revised value)."], "structure": {"cell": {"a": 5.632, "c": 12.076}, "sites": [["B", "18h", 0.1079, 0.8921, 0.3861], ["B", "18h", 0.166, 0.834, 0.1404], ["C", "3a", 0, 0, 0], ["C", "6c", 0, 0, 0.1098]], "relaxed_in": "r²SCAN", "starting_structure": "a calculated one from the Alexandria database"}, "ground_state": {"method": "r²SCAN", "program": "dft", "energy_above_hull_meV_per_atom": 78, "band_gap_eV": 1.79, "magnetic_order": "none"}, "notes_on_the_results": {"notes": ["At their nearest, the two edges' k-points lie 0.28 Å⁻¹ apart.", "Spin–orbit coupling doesn't change the gap in r²SCAN on this structure, and so is taken not to change HSE06's.", "The remaining notes are on the crystal's structure and ground state.", "The crystal lies 78 meV per atom above another structure of this formula, one from the Materials Project in space group Cm."]}, "run_times": {"this_property": ["HSE06 single point with band energies (15 atoms, 80 k-points, bands at 5 k-points): 10 s on 16 vCPUs (AMD EPYC).", "r²SCAN+SOC single point with band energies (15 atoms, 80 k-points, with a search for the band edges over many further k-points): 5 s on 16 vCPUs (AMD EPYC).", "Together these used 4.0 vCPU-minutes.", "Of these, the runs added for a study of the band edges with spin–orbit coupling (methods run: r²SCAN+SOC) used 80 vCPU-seconds.", "A calculation may also rest on runs that weren't added for it."]}}